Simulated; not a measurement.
{"formula": "Y8As4Se3", "space_group": "C2/m", "property": "Bader charges", "method": {"name": "r²SCAN+rVV10, with Bader's analysis of the density", "program": "our DFT code", "known_error": "In our tests on over 100 crystals, our DFT code's and VASP's mean charges of an element differed by 0.01 e in the median, and by about 0.3 e at most, in perchlorates, where our DFT code's match a calculation with all the electrons."}, "notes": ["Sites are numbered by element in the order of the structure's list, and are given only where an element's atoms differ by 0.05 e or more.", "A Bader charge is not an oxidation state: in a salt it's usually smaller, and in an alloy it also counts how the atoms share the space.", "Our own script averages the atoms' charges, and gives any maximum of the density on a bond between two like atoms of a non-metal or metalloid to those atoms.", "Electrons between the atoms, as in an electride, count as an atom's unless the density has a maximum there."], "structure": {"cell": {"a": 11.459, "b": 11.478, "c": 8.106, "beta": 134.8}, "sites": [["Y", "4g", 0, 0.248, 0], ["Y", "4h", 0, 0.2541, 0.5], ["Y", "4i", 0.248, 0, 0.4901], ["Y", "4i", 0.2529, 0, 0.0052], ["As", "2a", 0, 0, 0], ["As", "2d", 0, 0.5, 0.5], ["As", "4e", 0.25, 0.25, 0], ["Se", "2c", 0, 0, 0.5], ["Se", "4f", 0.25, 0.25, 0.5]], "relaxed_in": "r²SCAN+rVV10", "starting_structure": "a calculated one from the Alexandria database"}, "values": {"mean_charges_e": {"Y": 1.61, "As": -1.99, "Se": -1.63}, "charges_of_unlike_sites_e": {"Y1": 1.55, "Y2": 1.78, "Y3": 1.49, "Y4": 1.6, "As1": -1.93, "As2": -2.03, "As3": -2.0}, "mean_basin_volumes_Å3": {"Y": 18.6, "As": 33.5, "Se": 31.9}}, "ground_state": {"method": "r²SCAN+rVV10", "program": "our DFT code", "energy_above_hull_meV_per_atom": 39, "magnetic_order": "none"}, "run_times": {"this_property": ["Our DFT code, r²SCAN+rVV10 single point with Bader charges (15 atoms, 6×6×6 k-mesh): 32 s on 16 vCPUs (AMD EPYC)."]}}